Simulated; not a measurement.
{"conductor": "Rh (fcc)", "grain_boundary": "asymmetric 41.0° boundary (1 -11 7)/(3 -3 1) (Σ57)", "series": ["Asymmetric high-angle grain boundaries in Rh (fcc)", "The asymmetric 41.0° boundary (1 -11 7)/(3 -3 1) (Σ57) in cubic conductors"], "method_of_the_energies": "Plane-wave PAW DFT in our DFT code, at 0 K, without vibrations or spin–orbit coupling. The periodic cell has 220 atoms, and two boundaries about 16 Å apart, which an inversion makes alike. r²SCAN relaxed its atoms (to 0.015 eV/Å, on a coarser mesh, and without the program's test for saddles) and its third vector. The energies are single points on a mesh of 20 k-points in the whole zone, in a single layer along the normal, with a Gaussian smearing of 0.15 eV extrapolated to none, and with the search for lower electronic states on. Those in PBEsol and RPBE are on r²SCAN's structures, scaled evenly to each method's own bulk volume. The plane waves fade out smoothly around 450 eV in r²SCAN, 450 eV in PBEsol and 450 eV in RPBE. The boundary's energy is the excess over the perfect crystal, on the same k-points in the plane, so that much of their error cancels.", "method_of_the_resistance": "Landauer transmission at zero bias between two semi-infinite perfect crystals, from plane-wave PAW DFT in our DFT code, in r²SCAN, PBEsol and LAK (the meta-GGA of Lebeda, Aschebrock and Kümmel), all on one structure. The junction's potential comes from a slab of 316 atoms, with about 15 Å or more of each crystal, k-points that span 38 Å or more, a Gaussian smearing of 0.1 eV and no search for lower electronic states. Each crystal's potential comes from a bulk run of its own. The plane waves fade out smoothly around 450 eV in r²SCAN, 360 eV in PBEsol and 570 eV in LAK. The conductance per area, G, is averaged over the electrons' energies at 300 K, with the atoms at rest, and is summed over 50 inequivalent k-points in r²SCAN, on a fixed mesh of 12×8. With G₁ and G₂ the perfect crystals' ballistic conductances, the specific resistance is 1/G − (1/G₁ + 1/G₂)/2, a formula that takes the arriving electrons' directions to be randomised. 1 fΩ m² is 10⁻¹⁵ Ω m². The junction is one boundary of the periodic cell, cut midway to the next on each side, and not relaxed again. The program's second, refined self-consistent run was left out.", "structure_found_by": "Learned potentials only proposed the structures. 2 independent searches, and one more from their best, made 2,291 trials on the learned NEP89 and PET-MAD-XS, many with annealing, that varied the grains' slide and the boundary's number of atoms. The learned PET-MAD ranked the best. r²SCAN relaxed 5 candidates, and this is the lowest that ended soundly, as the relaxation's mesh ranked them. No larger repeat was tried, and the search kept the boundary to a layer about 10 Å thick.", "tests": "These tests began from our usual meshes, which have a single layer of k-points along the normal. We tested one randomly drawn high-angle boundary in each of nine conductors, in r²SCAN. Grains about 1.7 times as thick changed the energy by at most 3%. Outside MoSi2, they changed the resistance by 4% in Cu and by under 2% in the rest. In six, 18 Å of each crystal in place of 11, and a finer sum over k-points, each changed the resistance by under 1%. MoSi2's changed by 7% with a longer slab and by 2% with a finer sum. Searches twice as long, from other seeds, changed the energy by at most 1.9% for eight boundaries in elemental metals and eight in compounds, but two of their resistances by 5 and 9%. For one boundary each in CoAl, RhAl, IrAl, NiSi and NiSi2, 22 Å of each crystal in place of 15 changed the resistance by at most 0.4%, though a crystal's potential had strayed by up to 0.5 eV. On 15 ordered grain boundaries in 11 conductors, 25 Å of each crystal in the slab changed the resistance by at most 0.5%. As a second code, SIESTA with TBtrans repeated 21 of our smaller general boundaries and faults in PBEsol, on the same structures and by the same formula. Of those, 9 had guests, and all were drawn at random. Our DFT code's whole resistance differed from SIESTA's by a median 0.9%, and by at most 19%.", "lab_check": "This method missed its lab check. As a share of what measured polycrystals show for each boundary crossed, which is itself uncertain by up to twofold, the median resistance of three to five clean general boundaries was about 110% in Al, 30% in Cu and 30% in Ni. Against less certain measurements it was about 110% in Ag, 50% in Au and 90% in Mo. In Zn the search gave too few boundaries to compare. Earlier studies by this method missed too, as real boundaries in bulk metals resisted more than the calculated ones. These energies haven't been compared with measurements.", "geometry": {"chosen": "At random, from the boundaries with unlike planes on the two sides that fit a small periodic cell, are turned by over 15° and lie over 10° from a symmetric one, leaving out those near Σ3 to Σ11. It stands for a general boundary, but isn't a draw from a real film's.", "lower grain": {"plane": "(1 -11 7)", "along_x": "[4 1 1]"}, "upper grain": {"plane": "(3 -3 1)", "along_x": "[1 1 0]"}, "disorientation_deg": 41.0, "that_smallest_equivalent_rotation's_axis_from_the_boundary's_normal_deg": 90, "sigma": 57, "largest_strain_of_either_grain_in_the_plane_percent": 0.0, "r²SCAN_lattice_constants_A": [3.801, 3.801, 3.801]}, "energy_J_m2": {"r²SCAN": 1.56, "PBEsol": 1.73, "RPBE": 1.41}, "resistance": {"r²SCAN": {"specific_resistance_fOhm_m2": 0.432, "conductance_per_fOhm_m2": 1.157, "perfect_crystal's_ballistic_conductance_per_fOhm_m2": {"lower grain": 2.35, "upper grain": 2.28}, "percent_of_channels_reflected": {"lower grain": 50.7, "upper grain": 49.3}, "percent_that_must_reflect_for_want_of_a_channel_at_the_same_wavevector_of_this_cell": {"lower grain": 7.0, "upper grain": 5.0}, "change_in_the_resistance_on_every_other_k_point_percent": -0.4}, "PBEsol": {"specific_resistance_fOhm_m2": 0.444, "conductance_per_fOhm_m2": 1.137, "perfect_crystal's_ballistic_conductance_per_fOhm_m2": {"lower grain": 2.33, "upper grain": 2.26}, "percent_of_channels_reflected": {"lower grain": 51.2, "upper grain": 49.8}, "percent_that_must_reflect_for_want_of_a_channel_at_the_same_wavevector_of_this_cell": {"lower grain": 7.0, "upper grain": 4.0}, "change_in_the_resistance_on_every_other_k_point_percent": -0.4}, "LAK": {"specific_resistance_fOhm_m2": 0.416, "conductance_per_fOhm_m2": 1.186, "perfect_crystal's_ballistic_conductance_per_fOhm_m2": {"lower grain": 2.36, "upper grain": 2.32}, "percent_of_channels_reflected": {"lower grain": 49.8, "upper grain": 48.9}, "percent_that_must_reflect_for_want_of_a_channel_at_the_same_wavevector_of_this_cell": {"lower grain": 8.0, "upper grain": 6.0}, "change_in_the_resistance_on_every_other_k_point_percent": -0.4}}, "its_range_across_methods_as_percent_of_their_mean": 6.6, "resistivity_that_one_such_boundary_across_a_line_every_10_nm_would_add_uOhm_cm": {"r²SCAN": 4.32, "PBEsol": 4.44, "LAK": 4.16}, "resistance_over_that_of_a_wall_that_scatters_every_electron_at_random": {"r²SCAN": 1.0, "PBEsol": 1.0, "LAK": 0.97}, "copper_by_the_same_methods": {"of": "the same boundary", "specific_resistance_fOhm_m2": {"r²SCAN": 0.194, "PBEsol": 0.192, "LAK": 0.199}, "this_one's_over_that": {"r²SCAN": 2.2, "PBEsol": 2.3, "LAK": 2.1}}, "another_form_of_this_boundary": {"about": "In r²SCAN, the highest form on which one of the searches ended, as the relaxation's mesh ranked them.", "energy_J_m2": 1.57, "specific_resistance_fOhm_m2": 0.424}, "the_boundary": {"about": "In r²SCAN, against the perfect crystal with as many atoms. An atom is disturbed if its dozen or so nearest neighbours lie, as a root mean square, over 0.27 Å from their places on either side.", "repeat's_area_A2": 94.4, "excess_volume_A3_per_A2": 0.34, "disturbed_atoms_per_nm2": 31.8, "thickness_of_their_layer_A": 4.6, "change_in_pairs_within_3.24_A_per_nm2": {"Rh–Rh": -21.2}, "shortest_distances_A": {"Rh–Rh": {"here": 2.35, "in_the_bulk": 2.69}}, "roomiest_hole's_distance_to_its_atoms_A": {"here": 2.12, "in_the_bulk": 1.9}}, "structure": {"repeat_in_the_plane_A": [[8.0623, 0.0, 0.0], [0.0, 11.7143, 0.0]], "lower_crystal": {"fills_the_heights_below_A": 0.0, "vectors_A": [[4.0312, 5.8572, 0.0], [-4.0312, 5.8572, 0.0], [-0.4479, 4.6241, 0.2906]], "atoms_A": [["Rh", 0.224, 3.545, -0.145]]}, "atoms_between_A": [["Rh", 7.839, 8.171, 0.146], ["Rh", 3.808, 2.314, 0.146], ["Rh", 3.362, 6.939, 0.437], ["Rh", 7.393, 1.082, 0.437], ["Rh", 2.909, 11.565, 0.741], ["Rh", 6.94, 5.708, 0.741], ["Rh", 2.464, 4.469, 1.018], ["Rh", 6.495, 10.326, 1.018], ["Rh", 2.019, 9.095, 1.319], ["Rh", 6.051, 3.238, 1.319], ["Rh", 1.566, 2.005, 1.602], ["Rh", 5.597, 7.862, 1.602], ["Rh", 5.155, 0.764, 1.86], ["Rh", 1.124, 6.621, 1.86], ["Rh", 0.671, 11.249, 2.176], ["Rh", 4.702, 5.392, 2.176], ["Rh", 4.258, 10.015, 2.466], ["Rh", 0.227, 4.158, 2.466], ["Rh", 3.805, 2.93, 2.749], ["Rh", 7.837, 8.787, 2.749], ["Rh", 7.4, 1.691, 3.049], ["Rh", 3.368, 7.548, 3.049], ["Rh", 2.908, 0.458, 3.338], ["Rh", 6.939, 6.315, 3.338], ["Rh", 2.465, 5.069, 3.618], ["Rh", 6.496, 10.927, 3.618], ["Rh", 6.038, 3.855, 3.949], ["Rh", 2.007, 9.713, 3.949], ["Rh", 5.606, 8.458, 4.217], ["Rh", 1.575, 2.601, 4.217], ["Rh", 1.102, 7.245, 4.44], ["Rh", 5.134, 1.388, 4.44], ["Rh", 0.693, 0.127, 4.813], ["Rh", 4.724, 5.984, 4.813], ["Rh", 4.227, 10.65, 5.094], ["Rh", 0.196, 4.793, 5.094], ["Rh", 7.855, 9.389, 5.434], ["Rh", 3.824, 3.531, 5.434], ["Rh", 7.395, 2.335, 5.656], ["Rh", 3.364, 8.192, 5.656], ["Rh", 2.936, 1.061, 6.015], ["Rh", 6.967, 6.918, 6.015], ["Rh", 2.45, 5.732, 6.158], ["Rh", 6.481, 11.589, 6.158], ["Rh", 6.036, 4.464, 6.68], ["Rh", 2.005, 10.321, 6.68], ["Rh", 1.565, 3.31, 6.737], ["Rh", 5.596, 9.167, 6.737], ["Rh", 1.2, 7.761, 6.974], ["Rh", 5.232, 1.904, 6.974], ["Rh", 4.739, 6.725, 7.342], ["Rh", 0.708, 0.868, 7.342], ["Rh", 0.269, 5.324, 7.732], ["Rh", 4.301, 11.181, 7.732], ["Rh", 7.58, 10.417, 8.103], ["Rh", 3.549, 4.56, 8.103], ["Rh", 3.283, 8.668, 8.534], ["Rh", 7.314, 2.811, 8.534], ["Rh", 6.039, 8.329, 9.02], ["Rh", 2.008, 2.471, 9.02], ["Rh", 0.62, 8.409, 9.152], ["Rh", 4.651, 2.552, 9.152], ["Rh", 6.048, 0.37, 9.634], ["Rh", 2.016, 6.228, 9.635], ["Rh", 4.668, 6.233, 9.822], ["Rh", 0.637, 0.376, 9.822], ["Rh", 7.338, 6.249, 9.835], ["Rh", 3.307, 0.392, 9.835], ["Rh", 0.625, 4.102, 10.573], ["Rh", 4.656, 9.96, 10.573], ["Rh", 2.009, 9.966, 10.641], ["Rh", 6.04, 4.109, 10.641], ["Rh", 7.339, 9.964, 10.689], ["Rh", 3.308, 4.106, 10.689], ["Rh", 3.318, 7.808, 11.453], ["Rh", 7.349, 1.951, 11.453], ["Rh", 5.998, 7.786, 11.578], ["Rh", 1.966, 1.929, 11.578], ["Rh", 4.668, 1.905, 11.595], ["Rh", 0.637, 7.762, 11.595], ["Rh", 1.973, 5.636, 12.367], ["Rh", 6.004, 11.493, 12.367], ["Rh", 3.326, 11.475, 12.412], ["Rh", 7.357, 5.618, 12.412], ["Rh", 4.669, 5.628, 12.424], ["Rh", 0.637, 11.485, 12.424], ["Rh", 6.012, 3.462, 13.258], ["Rh", 1.981, 9.319, 13.258], ["Rh", 4.657, 9.331, 13.257], ["Rh", 0.625, 3.473, 13.257], ["Rh", 7.353, 9.328, 13.298], ["Rh", 3.322, 3.471, 13.298], ["Rh", 3.32, 7.169, 14.112], ["Rh", 7.351, 1.312, 14.112], ["Rh", 1.978, 1.307, 14.169], ["Rh", 6.01, 7.164, 14.169], ["Rh", 4.664, 1.312, 14.177], ["Rh", 0.632, 7.169, 14.177], ["Rh", 6.008, 10.874, 14.994], ["Rh", 1.977, 5.017, 14.994], ["Rh", 7.354, 5.018, 15.016], ["Rh", 3.322, 10.875, 15.016], ["Rh", 4.665, 5.01, 15.039], ["Rh", 0.634, 10.867, 15.039], ["Rh", 6.011, 2.861, 15.861], ["Rh", 1.98, 8.718, 15.861], ["Rh", 4.663, 8.72, 15.869], ["Rh", 0.632, 2.862, 15.869], ["Rh", 7.353, 8.711, 15.913], ["Rh", 3.322, 2.853, 15.913]], "upper_crystal": {"fills_the_heights_above_A": 16.323, "vectors_A": [[2.6874, 0.0, 0.0], [-1.3437, 5.8572, 0.0], [1.3437, -2.1579, 0.8719]], "atoms_A": [["Rh", 7.352, 8.716, 15.887]]}}, "run_times": ["r²SCAN relaxation of the bulk, in our DFT code (1 atoms): 8 s on 16 vCPUs (AMD EPYC).", "search for the boundary's low forms, on the learned potentials NEP89, PET-MAD-XS and PET-MAD, 3 runs: 1,875 to 1,920 s each on 32 vCPUs (AMD EPYC, Intel Xeon).", "r²SCAN relaxation of a form of the boundary, in our DFT code, 5 runs (202 to 220 atoms): 17 to 26 s each on one H100.", "r²SCAN single points of the grains' perfect crystals, in our DFT code, 2 runs (1 atoms): 10 to 19 s each on one H100.", "r²SCAN single point of the bicrystal, in our DFT code, 2 runs (218 to 220 atoms): 84 to 106 s each on one H100.", "PBEsol relaxation of the bulk, in our DFT code (1 atoms): 6 s on 16 vCPUs (AMD EPYC).", "PBEsol single point of the bicrystal, in our DFT code (220 atoms): 1,658 s on 32 vCPUs (Intel Xeon).", "PBEsol single points of the grains' perfect crystals, in our DFT code (1 atoms): 61 s on 16 vCPUs (Intel Xeon).", "RPBE relaxation of the bulk, in our DFT code (1 atoms): 6 s on 16 vCPUs (AMD EPYC).", "RPBE single point of the bicrystal, in our DFT code (220 atoms): 4,017 s on 32 vCPUs (AMD EPYC 9755).", "RPBE single points of the grains' perfect crystals, in our DFT code (1 atoms): 28 s on 16 vCPUs (AMD EPYC).", "r²SCAN transmission in our DFT code, 2 runs (316 atoms): 254 to 286 s each on one H100.", "PBEsol transmission in our DFT code (316 atoms): 226 s on one H100.", "LAK transmission in our DFT code (316 atoms): 332 s on one H100."]}